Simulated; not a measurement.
{"series": "surface segregation, as the crystal changes (dopant: As; face: (110); cover: Cl)", "what_changes": "the crystal", "about": "These values are gathered from the members' own records, and the series may have further members that aren't given here. A pair of members is compared in the methods that have both. The methods disagree on it if two put it in opposite orders, each by more than any stated margin, and it's otherwise too close to tell if one is within that margin. Signs are counted likewise. A percentage is null where the mean size is within the margin. Agreement between methods doesn't show that they're right.", "quantities": [{"quantity": "the segregation energy from a deep layer to the lowest site in the outermost layer of the atoms that it replaces, with any cover left in place, in eV", "methods_and_checks": ["Plane-wave PAW DFT on slabs in the DFT code, with no zero-point terms. The structures were relaxed with r²SCAN+rVV10, and any other method is a single point on those. This sort of step missed our check against measurements. Against 6 measured segregation enthalpies on Si(001) and Ge(001), r²SCAN+rVV10 was off by 0.29 eV on average (53% of their mean size), and too low in 4. On the same structures the error was 0.30 eV (53%) in HSE06-D3(BJ), 0.26 eV (47%) in rev-vdW-DF2, 0.28 eV (51%) in RPBE. Of 9 differences over 0.3 eV between those cases, r²SCAN+rVV10 had the right sign in 8, and was off by 0.39 eV (72%) on average. The references are all one laboratory's, from growth that may not have reached equilibrium, and no compound was checked. RPBE has no dispersion term, so can put a state that dispersion binds, as it does a large adsorbed molecule, far too high. The methods' agreement is therefore also counted without it. "], "members": [{"member": "Ge", "note": "Its own record lists a doubt.", "r²SCAN+rVV10": -0.2, "HSE06-D3(BJ)": -0.2, "rev-vdW-DF2": -0.15, "RPBE": -0.2}, {"member": "Si", "note": "The program warned of one of its states in HSE06-D3(BJ).", "r²SCAN+rVV10": 0.34, "HSE06-D3(BJ)": 0.47, "rev-vdW-DF2": 0.25, "RPBE": 0.21}], "agreement": {"margin": 0.03, "all methods but RPBE": {"on_each_member's_sign": {"agree": 2, "disagree": 0}, "on_each_pair's_order": {"agree": 1, "disagree": 0}}, "all methods": {"on_each_member's_sign": {"agree": 2, "disagree": 0}, "on_each_pair's_order": {"agree": 1, "disagree": 0}}, "HSE06-D3(BJ) against r²SCAN+rVV10": {"on_each_member's_sign": {"agree": 2, "disagree": 0}, "on_each_pair's_order": {"agree": 1, "disagree": 0}, "mean_difference": 0.065, "mean_absolute_difference_as_percent_of_the_mean_size": 24.1, "mean_absolute_difference_in_changes_between_members_as_percent_of_their_mean_size": 24.1}, "rev-vdW-DF2 against r²SCAN+rVV10": {"on_each_member's_sign": {"agree": 2, "disagree": 0}, "on_each_pair's_order": {"agree": 1, "disagree": 0}, "mean_difference": -0.02, "mean_absolute_difference_as_percent_of_the_mean_size": 25.9, "mean_absolute_difference_in_changes_between_members_as_percent_of_their_mean_size": 25.9}, "RPBE against r²SCAN+rVV10": {"on_each_member's_sign": {"agree": 2, "disagree": 0}, "on_each_pair's_order": {"agree": 1, "disagree": 0}, "mean_difference": -0.065, "mean_absolute_difference_as_percent_of_the_mean_size": 24.1, "mean_absolute_difference_in_changes_between_members_as_percent_of_their_mean_size": 24.1}}}, {"quantity": "the segregation energy from a deep layer to the lowest site in the second outermost layer of the atoms that it replaces, with any cover left in place, in eV", "methods_and_checks": ["Plane-wave PAW DFT on slabs in the DFT code, with no zero-point terms. The structures were relaxed with r²SCAN+rVV10, and any other method is a single point on those. This sort of step missed our check against measurements. Against 6 measured segregation enthalpies on Si(001) and Ge(001), r²SCAN+rVV10 was off by 0.29 eV on average (53% of their mean size), and too low in 4. On the same structures the error was 0.30 eV (53%) in HSE06-D3(BJ), 0.26 eV (47%) in rev-vdW-DF2, 0.28 eV (51%) in RPBE. Of 9 differences over 0.3 eV between those cases, r²SCAN+rVV10 had the right sign in 8, and was off by 0.39 eV (72%) on average. The references are all one laboratory's, from growth that may not have reached equilibrium, and no compound was checked. RPBE has no dispersion term, so can put a state that dispersion binds, as it does a large adsorbed molecule, far too high. The methods' agreement is therefore also counted without it. "], "members": [{"member": "Ge", "note": "Its own record lists a doubt. The program warned of one of its states in HSE06-D3(BJ).", "r²SCAN+rVV10": -0.06, "HSE06-D3(BJ)": 0.0, "rev-vdW-DF2": -0.16, "RPBE": -0.15}, {"member": "Si", "note": "The program warned of one of its states in HSE06-D3(BJ).", "r²SCAN+rVV10": 0.04, "HSE06-D3(BJ)": 0.09, "rev-vdW-DF2": 0.03, "RPBE": 0.09}], "agreement": {"margin": 0.03, "all methods but RPBE": {"on_each_member's_sign": {"agree": 0, "disagree": 0, "too_close_to_tell": 2}, "on_each_pair's_order": {"agree": 1, "disagree": 0}}, "all methods": {"on_each_member's_sign": {"agree": 0, "disagree": 0, "too_close_to_tell": 2}, "on_each_pair's_order": {"agree": 1, "disagree": 0}}, "HSE06-D3(BJ) against r²SCAN+rVV10": {"on_each_member's_sign": {"agree": 1, "disagree": 0, "too_close_to_tell": 1}, "on_each_pair's_order": {"agree": 1, "disagree": 0}, "mean_difference": 0.055, "mean_absolute_difference_as_percent_of_the_mean_size": 110.0, "mean_absolute_difference_in_changes_between_members_as_percent_of_their_mean_size": 10.0}, "rev-vdW-DF2 against r²SCAN+rVV10": {"on_each_member's_sign": {"agree": 1, "disagree": 0, "too_close_to_tell": 1}, "on_each_pair's_order": {"agree": 1, "disagree": 0}, "mean_difference": -0.055, "mean_absolute_difference_as_percent_of_the_mean_size": 110.0, "mean_absolute_difference_in_changes_between_members_as_percent_of_their_mean_size": 90.0}, "RPBE against r²SCAN+rVV10": {"on_each_member's_sign": {"agree": 2, "disagree": 0}, "on_each_pair's_order": {"agree": 1, "disagree": 0}, "mean_difference": -0.02, "mean_absolute_difference_as_percent_of_the_mean_size": 140.0, "mean_absolute_difference_in_changes_between_members_as_percent_of_their_mean_size": 140.0}}}, {"quantity": "the segregation energy from a deep layer to a bare top site, whose covering atom goes to the gas as half a molecule, in eV", "methods_and_checks": ["Plane-wave PAW DFT on slabs in the DFT code, with no zero-point terms. The structures were relaxed with r²SCAN+rVV10, and any other method is a single point on those. This sort of step missed our check against measurements. Against 6 measured segregation enthalpies on Si(001) and Ge(001), r²SCAN+rVV10 was off by 0.29 eV on average (53% of their mean size), and too low in 4. On the same structures the error was 0.30 eV (53%) in HSE06-D3(BJ), 0.26 eV (47%) in rev-vdW-DF2, 0.28 eV (51%) in RPBE. Of 9 differences over 0.3 eV between those cases, r²SCAN+rVV10 had the right sign in 8, and was off by 0.39 eV (72%) on average. The references are all one laboratory's, from growth that may not have reached equilibrium, and no compound was checked. RPBE has no dispersion term, so can put a state that dispersion binds, as it does a large adsorbed molecule, far too high. The methods' agreement is therefore also counted without it. "], "members": [{"member": "Ge", "note": "Its own record lists a doubt.", "r²SCAN+rVV10": -0.14, "HSE06-D3(BJ)": -0.31, "rev-vdW-DF2": -0.06, "RPBE": -0.55}, {"member": "Si", "note": "The program warned of one of its states in HSE06-D3(BJ).", "r²SCAN+rVV10": 0.23, "HSE06-D3(BJ)": 0.21, "rev-vdW-DF2": 0.1, "RPBE": -0.44}], "agreement": {"margin": 0.03, "all methods but RPBE": {"on_each_member's_sign": {"agree": 2, "disagree": 0}, "on_each_pair's_order": {"agree": 1, "disagree": 0}}, "all methods": {"on_each_member's_sign": {"agree": 1, "disagree": 1}, "on_each_pair's_order": {"agree": 1, "disagree": 0}}, "HSE06-D3(BJ) against r²SCAN+rVV10": {"on_each_member's_sign": {"agree": 2, "disagree": 0}, "on_each_pair's_order": {"agree": 1, "disagree": 0}, "mean_difference": -0.095, "mean_absolute_difference_as_percent_of_the_mean_size": 51.4, "mean_absolute_difference_in_changes_between_members_as_percent_of_their_mean_size": 40.5}, "rev-vdW-DF2 against r²SCAN+rVV10": {"on_each_member's_sign": {"agree": 2, "disagree": 0}, "on_each_pair's_order": {"agree": 1, "disagree": 0}, "mean_difference": -0.025, "mean_absolute_difference_as_percent_of_the_mean_size": 56.8, "mean_absolute_difference_in_changes_between_members_as_percent_of_their_mean_size": 56.8}, "RPBE against r²SCAN+rVV10": {"on_each_member's_sign": {"agree": 1, "disagree": 1}, "on_each_pair's_order": {"agree": 1, "disagree": 0}, "mean_difference": -0.54, "mean_absolute_difference_as_percent_of_the_mean_size": 291.9, "mean_absolute_difference_in_changes_between_members_as_percent_of_their_mean_size": 70.3}}}]}